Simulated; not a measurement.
{"formula": "HfNiSn", "space_group": "F-43m", "property": "relaxed structure and ground state", "method": {"name": "LDA", "program": "dft", "in_general": "The crystal is relaxed with density functional theory in a plane-wave PAW code, using LDA, the local density approximation, with spin. DFT starts from a learned potential's guess (PET-MAD or PET-OMat) where that lies near the starting structure, and from the starting structure too where the guess goes far. A few collinear magnetic orders are tried wherever a moment survives, and the relaxation keeps the starting symmetry unless such an order lowers it. All this is at 0 K, for perfectly ordered crystals, without zero-point energy, spin–orbit coupling, a Hubbard U or long-range dispersion forces.", "caveats": ["Its PAW files were made for PBE, and in tests two programs' LDA formation energies typically differed by 0.01 eV per atom, and by 0.02 in oxides."]}, "values": {"volume_Å3_per_atom": 17.85, "density_g_per_cm3": 11.04, "formation_energy_eV_per_atom": -0.708, "band_gap_eV": 0.42, "least_direct_gap_eV": 1.06, "magnetic_order": "none"}, "structure": {"cell": {"a": 5.983}, "sites": [["Hf", "4a", 0, 0, 0], ["Ni", "4c", 0.25, 0.25, 0.25], ["Sn", "4b", 0.5, 0.5, 0.5]], "relaxed_in": "LDA", "starting_structure": "a calculated one from the Materials Project", "before_relaxation": {"space_group": "F-43m", "cell": {"a": 6.069}, "sites": [["Hf", "4a", 0, 0, 0], ["Ni", "4c", 0.25, 0.25, 0.25], ["Sn", "4b", 0.5, 0.5, 0.5]]}}, "notes_on_the_results": {"notes": ["Relaxed HfNiSn: space group F-43m, 3 atoms in the primitive cell, 17.85 Å³ per atom, 11.04 g/cm³", "Neighbours: Hf has 4 Ni at 2.59 Å and 6 Sn at 2.99 Å. Ni has 4 Hf at 2.59 Å and 4 Sn at 2.59 Å. Sn has 4 Ni at 2.59 Å and 6 Hf at 2.99 Å.", "Formation energy: −0.708 eV per atom, from hcp Hf (space group P6_3/mmc), ferromagnetic fcc Ni (space group Fm-3m) and white Sn (space group I4_1/amd; LDA puts this form 18 meV per atom lower than grey Sn).", "Magnetism: no moments survive from a start with parallel spins.", "Band gap (LDA): 0.42 eV, indirect, from Γ to X. The least direct gap is 1.06 eV, at X."]}, "run_times": {"this_calculation": ["LDA single point, 3 runs (3 atoms): from 2 s (9×9×9 k-mesh) to 4 s (6×6×6 k-mesh, spin-polarised) on 4 vCPUs (AMD EPYC), summing to 9 s.", "LDA relaxation (3 atoms, 7×7×7 k-mesh, 3 steps): 3 s on 4 vCPUs (AMD EPYC).", "LDA single point with band energies, 3 runs (3 atoms, 432 k-points): from 1 s (bands at 11 k-points) to 4 s (bands at 97 k-points) on 4 vCPUs (AMD EPYC), summing to 7 s.", "Together these used 76 vCPU-seconds."]}}